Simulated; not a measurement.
{"series": "Ions by the loss of MeCp from Rh(MeCp)(C2H4)ₙ, in the gas", "what_changes": "the number of C2H4 ligands, n", "about": "These values are gathered from the members' own records, and the series may have further members that aren't given here. A pair of members is compared in the methods that have both. The methods disagree on it if two put it in opposite orders, each by more than any stated margin, and it's otherwise too close to tell if one is within that margin. Signs are counted likewise. A percentage is null where the mean size is within the margin. Agreement between methods doesn't show that they're right.", "quantities": [{"quantity": "the threshold at 0 K of dissociative attachment, with the electron on what is lost, in eV", "methods_and_checks": ["A threshold is the least energy that an electron has to bring for the parts at rest, with no barrier or resonance calculated, and a negative one means that the step gives out energy. Single points in PySCF, in a triple-zeta basis with diffuse functions (quadruple zeta for CCSD(T)), on ωB97X-D3(BJ) structures, with a shared spin–orbit shift and, unless the value is vertical, zero-point energy. A member may never have been made. Each ion has the lowest form that any start reached. Other isomers weren't searched for, and may lie lower. Thresholds of attachment aren't checked against measurements."], "members": [{"member": "e⁻ + Rh(MeCp) → Rh + MeCp⁻", "note": "The doublet of Rh lies too close to its quartet to be sure of its spin. One determinant may give only part of the spin–orbit lowering of the free Rh, so thresholds that produce it may be too high.", "ωB97M-V": 1.59, "PBE0-D3(BJ)": 1.43, "r²SCAN-D4": 1.52, "B2GP-PLYP-D3(BJ)": 1.49, "CCSD(T)": 1.59}, {"member": "e⁻ + Rh(MeCp)(C2H4) → Rh(C2H4) + MeCp⁻", "ωB97M-V": 1.53, "PBE0-D3(BJ)": 1.59, "r²SCAN-D4": 1.77, "B2GP-PLYP-D3(BJ)": 1.89}, {"member": "e⁻ + Rh(MeCp)(C2H4)2 → Rh(C2H4)2 + MeCp⁻", "ωB97M-V": 1.71, "PBE0-D3(BJ)": 1.77, "r²SCAN-D4": 1.9, "B2GP-PLYP-D3(BJ)": 2.18}], "agreement": {"margin": 0.05, "all methods": {"on_each_member's_sign": {"agree": 3, "disagree": 0}, "on_each_pair's_order": {"agree": 2, "disagree": 1}}, "PBE0-D3(BJ) against ωB97M-V": {"on_each_member's_sign": {"agree": 3, "disagree": 0}, "on_each_pair's_order": {"agree": 2, "disagree": 1}, "mean_difference": -0.0133, "mean_absolute_difference_as_percent_of_the_mean_size": 5.8, "mean_absolute_difference_in_changes_between_members_as_percent_of_their_mean_size": 122.2}, "r²SCAN-D4 against ωB97M-V": {"on_each_member's_sign": {"agree": 3, "disagree": 0}, "on_each_pair's_order": {"agree": 2, "disagree": 1}, "mean_difference": 0.12, "mean_absolute_difference_as_percent_of_the_mean_size": 10.4, "mean_absolute_difference_in_changes_between_members_as_percent_of_their_mean_size": 172.2}, "B2GP-PLYP-D3(BJ) against ωB97M-V": {"on_each_member's_sign": {"agree": 3, "disagree": 0}, "on_each_pair's_order": {"agree": 2, "disagree": 1}, "mean_difference": 0.243, "mean_absolute_difference_as_percent_of_the_mean_size": 19.3, "mean_absolute_difference_in_changes_between_members_as_percent_of_their_mean_size": 316.7}}}, {"quantity": "the threshold at 0 K of dissociative ionisation, in eV", "methods_and_checks": ["A threshold is the least energy that an electron has to bring for the parts at rest, with no barrier or resonance calculated, and a negative one means that the step gives out energy. Single points in PySCF, in a triple-zeta basis with diffuse functions (quadruple zeta for CCSD(T)), on ωB97X-D3(BJ) structures, with a shared spin–orbit shift and, unless the value is vertical, zero-point energy. A member may never have been made. Each ion has the lowest form that any start reached. Other isomers weren't searched for, and may lie lower. The check that follows covers only the members that are marked as within it. On 16 measured thresholds of dissociative ionisation (of halomethanes, three hydrides and three carbonyls), ωB97M-V is off by a mean of 0.25 eV (2.1%), which passes the limit of 3% that was set beforehand, as do its trends."], "members": [{"member": "e⁻ + Rh(MeCp) → Rh⁺ + MeCp + 2 e⁻", "note": "ωB97M-V is 0.38 eV from CCSD(T) for this value, so the main value is unsure. CCSD(T) is unsure, since its triples move it by 0.64 eV for this value. Its own record has more doubts.", "ωB97M-V": 10.3, "PBE0-D3(BJ)": 10.5, "r²SCAN-D4": 10.72, "B2GP-PLYP-D3(BJ)": 10.54, "CCSD(T)": 10.68}, {"member": "e⁻ + Rh(MeCp)(C2H4) → Rh(C2H4)⁺ + MeCp + 2 e⁻", "ωB97M-V": 10.16, "PBE0-D3(BJ)": 10.24, "r²SCAN-D4": 10.44, "B2GP-PLYP-D3(BJ)": 10.74}, {"member": "e⁻ + Rh(MeCp)(C2H4)2 → Rh(C2H4)2⁺ + MeCp + 2 e⁻", "note": "The methods disagree on the spin of Rh(C2H4)2⁺: the triplet is lower in ωB97M-V, by up to 0.07 eV. The relaxed Rh(C2H4)2⁺ is taken as the singlet in every method.", "ωB97M-V": 10.27, "PBE0-D3(BJ)": 10.2, "r²SCAN-D4": 10.2, "B2GP-PLYP-D3(BJ)": 10.68}], "agreement": {"margin": 0.05, "all methods": {"on_each_member's_sign": {"agree": 3, "disagree": 0}, "on_each_pair's_order": {"agree": 0, "disagree": 3}}, "PBE0-D3(BJ) against ωB97M-V": {"on_each_member's_sign": {"agree": 3, "disagree": 0}, "on_each_pair's_order": {"agree": 1, "disagree": 0, "too_close_to_tell": 2}, "mean_difference": 0.07, "mean_absolute_difference_as_percent_of_the_mean_size": 1.1, "mean_absolute_difference_in_changes_between_members_as_percent_of_their_mean_size": 192.9}, "r²SCAN-D4 against ωB97M-V": {"on_each_member's_sign": {"agree": 3, "disagree": 0}, "on_each_pair's_order": {"agree": 1, "disagree": 1, "too_close_to_tell": 1}, "mean_difference": 0.21, "mean_absolute_difference_as_percent_of_the_mean_size": 2.5, "mean_absolute_difference_in_changes_between_members_as_percent_of_their_mean_size": 350.0}, "B2GP-PLYP-D3(BJ) against ωB97M-V": {"on_each_member's_sign": {"agree": 3, "disagree": 0}, "on_each_pair's_order": {"agree": 0, "disagree": 2, "too_close_to_tell": 1}, "mean_difference": 0.41, "mean_absolute_difference_as_percent_of_the_mean_size": 4.0, "mean_absolute_difference_in_changes_between_members_as_percent_of_their_mean_size": 242.9}}}, {"quantity": "the threshold at 0 K of dissociative attachment, with the electron on what remains, in eV", "methods_and_checks": ["A threshold is the least energy that an electron has to bring for the parts at rest, with no barrier or resonance calculated, and a negative one means that the step gives out energy. Single points in PySCF, in a triple-zeta basis with diffuse functions (quadruple zeta for CCSD(T)), on ωB97X-D3(BJ) structures, with a shared spin–orbit shift and, unless the value is vertical, zero-point energy. A member may never have been made. Each ion has the lowest form that any start reached. Other isomers weren't searched for, and may lie lower. Thresholds of attachment aren't checked against measurements."], "members": [{"member": "e⁻ + Rh(MeCp) → Rh⁻ + MeCp", "note": "One determinant may give only part of the spin–orbit lowering of the free Rh⁻, so thresholds that produce it may be too high.", "ωB97M-V": 2.19, "PBE0-D3(BJ)": 2.06, "r²SCAN-D4": 2.01, "B2GP-PLYP-D3(BJ)": 2.18, "CCSD(T)": 2.11}, {"member": "e⁻ + Rh(MeCp)(C2H4) → Rh(C2H4)⁻ + MeCp", "note": "In ωB97M-V, Rh(C2H4)⁻ is a mixture of spins (⟨S²⟩ is 0.53, against 0.00 for a pure singlet), and no energy is corrected for that.", "ωB97M-V": 2.84, "PBE0-D3(BJ)": 2.68, "r²SCAN-D4": 2.61, "B2GP-PLYP-D3(BJ)": 3.26}, {"member": "e⁻ + Rh(MeCp)(C2H4)2 → Rh(C2H4)2⁻ + MeCp", "ωB97M-V": 2.41, "PBE0-D3(BJ)": 2.33, "r²SCAN-D4": 2.24, "B2GP-PLYP-D3(BJ)": 2.52}], "agreement": {"margin": 0.05, "all methods": {"on_each_member's_sign": {"agree": 3, "disagree": 0}, "on_each_pair's_order": {"agree": 3, "disagree": 0}}, "PBE0-D3(BJ) against ωB97M-V": {"on_each_member's_sign": {"agree": 3, "disagree": 0}, "on_each_pair's_order": {"agree": 3, "disagree": 0}, "mean_difference": -0.123, "mean_absolute_difference_as_percent_of_the_mean_size": 5.0, "mean_absolute_difference_in_changes_between_members_as_percent_of_their_mean_size": 12.3}, "r²SCAN-D4 against ωB97M-V": {"on_each_member's_sign": {"agree": 3, "disagree": 0}, "on_each_pair's_order": {"agree": 3, "disagree": 0}, "mean_difference": -0.193, "mean_absolute_difference_as_percent_of_the_mean_size": 7.8, "mean_absolute_difference_in_changes_between_members_as_percent_of_their_mean_size": 9.2}, "B2GP-PLYP-D3(BJ) against ωB97M-V": {"on_each_member's_sign": {"agree": 3, "disagree": 0}, "on_each_pair's_order": {"agree": 3, "disagree": 0}, "mean_difference": 0.173, "mean_absolute_difference_as_percent_of_the_mean_size": 7.3, "mean_absolute_difference_in_changes_between_members_as_percent_of_their_mean_size": 66.2}}}]}